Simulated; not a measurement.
{"formula": "GdAl3C3", "space_group": "P6_3/mmc", "property": "magnetic moments under pressure", "method": {"name": "r²SCAN, from cells of slightly less and more volume with the shape and atoms relaxed, at 0 K", "program": "dft", "known_error": "In our tests of r²SCAN on three strongly magnetic metals, the net moment's fall with pressure was within 12% of the measured one in two of them, but three times too small in YFe₂, and in 29 crystals whose d ln m/d ln V was 1 or more, another meta-GGA found no magnetic order in half, and typically differed by a factor of two in the rest."}, "notes": ["The remaining notes are on the crystal's structure and ground state.", "r²SCAN can choose the wrong magnetic order in a metal."], "caution": "The crystal's structure or ground state is in some doubt; see the notes after the results.", "structure": {"cell": {"a": 3.433, "c": 17.386}, "sites": [["Gd", "2a", 0, 0, 0], ["Al", "2c", "1/3", "2/3", 0.25], ["Al", "4f", "1/3", "2/3", 0.635], ["C", "2d", "1/3", "2/3", 0.75], ["C", "4f", "1/3", "2/3", 0.0949]], "relaxed_in": "r²SCAN", "starting_structure": "a calculated one from the Materials Project"}, "values": {"log_moment_slope_with_log_volume": -0.01, "hydrostatic_bulk_modulus_GPa": 164}, "ground_state": {"method": "r²SCAN", "program": "dft", "energy_above_hull_meV_per_atom": 0, "magnetic_order": "ferromagnetic", "kind_of_order_is_decided_in_this_method": false}, "notes_on_the_results": {"notes": ["With 2% less and more volume (steps of 0.02 in ln V), and the shape and atoms relaxed, in the same magnetic order, the pressure changes by +3.41 and −3.15 GPa, which is a bulk modulus of 164 GPa. Each 1% of volume changes a by 0.32% and c by 0.36%.", "The integral of the spin density's size, which is 1.04 μB per atom, changes by +0.02% when squeezed and by −0.01% when stretched, so d ln m/d ln V is −0.01. The net moment doesn't change.", "The remaining notes are on the crystal's structure and ground state.", "The magnetic order is undecided, since the lowest states are too close to rank with confidence."]}, "run_times": {"this_property": ["r²SCAN relaxation in a fixed cell, 5 runs (14 atoms, 588 k-points, spin-polarised): from 15 s (2 steps) to 23 s (4 steps) on 16 vCPUs, summing to 90 s."]}}